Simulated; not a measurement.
{"formula": "LiSr4Si4N8F", "space_group": "P4nc", "property": "phonon spectrum", "method": {"name": "harmonic phonons by finite displacements in r²SCAN", "program": "The DFT code for the forces and phonopy 4.13 for the interpolation, with our own scripts for the force constants and sums", "known_error": "In our tests of r²SCAN on insulators without moments, the highest optical frequency at Γ, without any longitudinal shift, was typically 1.3% from the measured one (91 crystals) and the entropy at 298 K 1.2% (62), with nine in ten within about 6 and 4%, but one soft polar mode was 30% too low."}, "notes": ["The force constants are from frozen waves at 6 distinct wavevectors, on a superlattice that is at least 11 Å across.", "The LO–TO splitting is from Born charges and ε∞ found by perturbation theory with r²SCAN.", "The sums over the modes are given whether or not the crystal survives to each temperature, and leave out anharmonicity and thermal expansion.", "An instability between the calculated wavevectors could be missed, as could a weak one to a uniform strain.", "The Debye temperature is that of a Debye spectrum with the same mean frequency, and can lie far from the usual one, which rests on the sound waves.", "The dispersion's lines are in the reciprocal axes of the conventional cell, and run from Γ up to the wave that doubles the primitive cell. A point with * is interpolated, which is least sure for the lowest branches, and can make a real mode imaginary. At ζ = 0 the longitudinal modes have their shift for that direction. Only the lowest and the highest modes are listed, and … stands for the rest.", "The remaining notes are on the crystal's structure and ground state.", "The gap in r²SCAN is typically 20 to 30% too narrow, by our tests."], "structure": {"cell": {"a": 9.319, "c": 5.5}, "sites": [["Li", "2a", 0, 0, -0.0009], ["Sr", "8c", 0.0561, 0.2667, 0.4102], ["Si", "8c", 0.1196, 0.7702, 0.9077], ["N", "8c", 0.0644, 0.2085, 0.9142], ["N", "8c", 0.1729, 0.675, 0.6568], ["F", "2a", 0, 0, 0.371]], "relaxed_in": "r²SCAN", "starting_structure": "a calculated one from the Materials Cloud three-dimensional crystals database, as copied in the data set Massive Atomic Diversity"}, "values": {"has_imaginary_modes": false, "highest_frequency_cm-1": 1124, "optical_frequencies_at_gamma_cm-1": [77, 88, 93, 93, 100, 100, 108, 111, 111, 124, 128, 129, 129, 140, 143, 146, 153, 154, 165, 165, 165, 167, 167, 173, 173, 197, 200, 210, 210, 214, 235, 235, 236, 242, 246, 254, 254, 258, 258, 264, 267, 285, 296, 303, 311, 311, 317, 317, 320, 350, 368, 368, 373, 385, 385, 404, 413, 415, 420, 420, 420, 452, 452, 474, 476, 476, 484, 491, 501, 501, 501, 506, 527, 527, 535, 535, 547, 622, 639, 639, 640, 650, 653, 661, 661, 674, 689, 689, 695, 941, 942, 950, 950, 950, 976, 976, 976, 976, 1045, 1045, 1061, 1084, 1109, 1109, 1124], "frequencies_at_zone_boundary_cm-1": {"X": [63, 63, 71, 71, 93, 93, 101, 101, 104, 104, 106, 106, 122, 122, 142, 142, 145, 145, 155, 155, 162, 162, 164, 164, 174, 174, 195, 195, 208, 208, 217, 217, 225, 225, 233, 233, 244, 244, 247, 247, 254, 254, 264, 264, 283, 283, 285, 285, 293, 293, 325, 325, 347, 347, 386, 386, 400, 400, 405, 405, 410, 410, 439, 439, 444, 444, 469, 469, 482, 482, 499, 499, 508, 508, 516, 516, 535, 535, 584, 584, 624, 624, 643, 643, 651, 651, 662, 662, 680, 680, 692, 692, 941, 941, 950, 950, 976, 976, 976, 976, 1038, 1038, 1064, 1064, 1099, 1099, 1119, 1119], "M": [74, 74, 75, 75, 90, 90, 94, 94, 111, 111, 122, 122, 125, 125, 142, 142, 153, 153, 154, 154, 173, 173, 179, 179, 180, 180, 210, 210, 214, 214, 218, 218, 225, 225, 232, 232, 236, 236, 243, 243, 251, 251, 265, 265, 266, 266, 272, 272, 278, 278, 312, 312, 358, 358, 379, 379, 391, 391, 407, 407, 415, 415, 447, 447, 448, 448, 463, 463, 485, 485, 505, 505, 505, 505, 518, 518, 543, 543, 589, 589, 628, 628, 643, 643, 646, 646, 658, 658, 670, 670, 700, 700, 941, 941, 949, 949, 976, 976, 976, 976, 1036, 1036, 1070, 1070, 1106, 1106, 1109, 1109], "A": [92, 92, 96, 96, 99, 99, 117, 117, 122, 122, 131, 131, 135, 135, 137, 137, 152, 152, 157, 157, 160, 160, 162, 162, 180, 180, 187, 187, 194, 194, 221, 221, 228, 228, 250, 250, 254, 254, 270, 270, 284, 284, 305, 305, 317, 317, 322, 322, 348, 348, 363, 363, 373, 373, 392, 392, 408, 408, 413, 413, 414, 414, 432, 432, 441, 441, 442, 442, 454, 454, 472, 472, 518, 518, 519, 519, 533, 533, 589, 589, 589, 589, 621, 621, 660, 660, 668, 668, 681, 681, 682, 682, 941, 941, 956, 956, 957, 957, 961, 961, 1084, 1084, 1091, 1091, 1098, 1098, 1099, 1099], "Z": [92, 92, 92, 92, 97, 97, 118, 118, 120, 120, 120, 120, 130, 130, 133, 133, 152, 152, 154, 154, 154, 154, 165, 165, 208, 208, 221, 221, 232, 232, 232, 232, 237, 237, 246, 246, 246, 246, 267, 267, 269, 269, 269, 269, 275, 275, 311, 311, 360, 360, 386, 386, 386, 386, 398, 398, 401, 401, 409, 409, 409, 409, 425, 425, 449, 449, 449, 449, 454, 454, 489, 489, 522, 522, 522, 522, 554, 554, 562, 562, 562, 562, 603, 603, 658, 658, 686, 686, 686, 686, 686, 686, 941, 941, 957, 957, 957, 957, 960, 960, 1084, 1084, 1092, 1092, 1092, 1092, 1106, 1106], "R": [93, 93, 94, 94, 97, 97, 119, 119, 121, 121, 123, 123, 128, 128, 140, 140, 146, 146, 151, 151, 158, 158, 165, 165, 192, 192, 200, 200, 216, 216, 231, 231, 241, 241, 244, 244, 253, 253, 265, 265, 275, 275, 282, 282, 299, 299, 321, 321, 349, 349, 369, 369, 388, 388, 392, 392, 406, 406, 410, 410, 417, 417, 428, 428, 436, 436, 456, 456, 458, 458, 477, 477, 517, 517, 524, 524, 541, 541, 551, 551, 603, 603, 613, 613, 652, 652, 676, 676, 682, 682, 689, 689, 941, 941, 957, 957, 957, 957, 960, 960, 1083, 1083, 1091, 1091, 1097, 1097, 1102, 1102]}, "dispersion_cm-1": {"(ζ, 0, 0)": {"ζ = 0": [0, 0, 0, 77, 88, 93, 93, 100, 100, 108, 111, 111, 124, 128, 129, 132, 140, 143, "…", 1069, 1084, 1109, 1116, 1124], "ζ = 1/4*": [37, 40, 62, 75, 86, 93, 97, 100, 101, 107, 109, 115, 120, 124, 137, "…", 1067, 1089, 1107, 1117, 1122], "ζ = 1/2": [63, 63, 71, 71, 93, 93, 101, 101, 104, 104, 106, 106, 122, 122, 142, 142, 145, 145, 155, 155, 162, 162, 164, 164, 174, 174, 195, 195, 208, 208, "…", 976, 976, 1038, 1038, 1064, 1064, 1099, 1099, 1119, 1119]}, "(ζ, ζ, 0)": {"ζ = 0": [0, 0, 0, 77, 88, 93, 93, 100, 100, 108, 111, 111, 124, 128, 129, 132, 140, 143, "…", 1069, 1084, 1109, 1116, 1124], "ζ = 1/4*": [50, 51, 75, 83, 86, 96, 96, 98, 103, 106, 111, 121, 121, 125, 141, "…", 1070, 1092, 1107, 1113, 1120], "ζ = 1/2": [74, 74, 75, 75, 90, 90, 94, 94, 111, 111, 122, 122, 125, 125, 142, 142, 153, 153, 154, 154, 173, 173, 179, 179, 180, 180, 210, 210, 214, 214, "…", 976, 976, 1036, 1036, 1070, 1070, 1105, 1105, 1109, 1109]}, "(0, 0, ζ)": {"ζ = 0": [0, 0, 0, 77, 88, 93, 93, 100, 100, 108, 111, 111, 124, 128, 129, 129, 140, 143, 146, 153, 159, "…", 1061, 1084, 1088, 1109, 1109, 1124], "ζ = 1/4*": [61, 61, 92, 93, 95, 95, 111, 111, 113, 120, 122, 123, 123, 125, 134, 136, 139, 139, 142, 144, "…", 1069, 1086, 1095, 1106, 1106, 1116], "ζ = 1/2": [92, 92, 92, 92, 97, 97, 118, 118, 120, 120, 120, 120, 130, 130, 133, 133, 152, 152, 154, 154, 154, 154, 165, 165, 208, 208, 221, 221, 232, 232, 232, 232, 237, 237, 246, 246, 246, 246, 267, 267, "…", 957, 957, 957, 957, 960, 960, 1084, 1084, 1092, 1092, 1092, 1092, 1106, 1106]}}, "density_of_states": {"bin_width_cm-1": 100, "percent_of_modes": [6, 20, 18, 10, 13, 9, 10, 0, 0, 7, 5, 2]}, "mean_frequency_cm-1": 437, "mean_frequency_by_element_cm-1": {"Li": 447, "Sr": 141, "Si": 537, "N": 559, "F": 238}, "debye_temperature_of_the_mean_frequency_K": 839, "widest_gap_cm-1": 241, "branch_groups": [{"branches": 92, "range_cm-1": [0, 700], "kinetic_energy_percent": {"N": 37, "Sr": 26, "Si": 23}}, {"branches": 2, "range_cm-1": [941, 942], "kinetic_energy_percent": {"N": 84, "Si": 16}}, {"branches": 6, "range_cm-1": [949, 976], "kinetic_energy_percent": {"N": 82, "Si": 18}}, {"branches": 8, "range_cm-1": [1030, 1124], "kinetic_energy_percent": {"N": 87, "Si": 13}}], "zero_point_energy_meV_per_atom": 81.3, "vibrational_free_energy_meV_per_atom": {"50 K": 81, "100 K": 80, "200 K": 72, "298 K": 57, "600 K": -21, "1000 K": -178}, "vibrational_entropy_J_per_K_mol_atoms": {"50 K": 1.0, "100 K": 4.2, "200 K": 11.3, "298 K": 17.5, "600 K": 31.5, "1000 K": 43.3}, "isochoric_heat_capacity_J_per_K_mol_atoms": {"50 K": 2.5, "100 K": 7.1, "200 K": 13.6, "298 K": 17.4, "600 K": 22.2, "1000 K": 23.8}, "isochoric_specific_heat_at_298_K_J_per_g_K": 0.52, "mean_on_site_force_constant_N_per_m": {"Li": 92, "Sr": 121, "Si": 564, "N": 340, "F": 66}, "rms_displacement_along_one_axis_at_298_K_Å": {"Li": 0.105, "Sr": 0.077, "Si": 0.054, "N": 0.076, "F": 0.096}, "rms_displacement_along_one_axis_at_0_K_Å": {"Li": 0.08, "Sr": 0.039, "Si": 0.038, "N": 0.055, "F": 0.063}, "rms_displacement_by_axis_at_298_K_Å": {"Li": {"c": 0.14, "perpendicular to c": 0.082}, "Sr": {"c": 0.08, "perpendicular to c": 0.076}, "Si": {"c": 0.053, "perpendicular to c": 0.054}, "N": {"c": 0.078, "perpendicular to c": 0.075}, "F": {"c": 0.102, "perpendicular to c": 0.093}}}, "ground_state": {"method": "r²SCAN", "program": "dft", "energy_above_hull_meV_per_atom": 0, "magnetic_order": "none"}, "notes_on_the_results": {"notes": ["The optical frequencies at Γ are without the shift of the longitudinal modes, which takes none above the highest.", "The zone's boundary is listed only where a wave doubles the cell. The softest mode there has 74% of its kinetic energy on Sr, 13% on N and 11% on Si, and moves the atoms mostly along c. Sr moves furthest."]}, "run_times": {"this_property": ["r²SCAN single point (36 atoms, 32 k-points): 34 s on 4 vCPUs (AMD EPYC).", "r²SCAN single point, 124 runs: from 11 s (36 atoms, 32 k-points) to 35 s (72 atoms, 16 k-points) on 16 vCPUs (AMD EPYC), summing to 47 min.", "r²SCAN DFPT permittivity and Born charges with their ground state (36 atoms, 45 k-points, further k-points of its own for the field's response): 27 s on 16 vCPUs (AMD EPYC).", "phonopy, phonon spectrum and thermal properties from given force constants (36 atoms): 6 s on 4 vCPUs (AMD EPYC).", "phonopy, phonon density of states from given force constants (36 atoms): 3 s on 4 vCPUs (AMD EPYC).", "phonopy, phonon dispersion from given force constants (36 atoms): 3 s on 4 vCPUs (AMD EPYC).", "Together these used 13 vCPU-hours."]}}